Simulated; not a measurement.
{"formula": "FeRh4In3", "space_group": "P4/mmm", "property": "magnetic moments under pressure", "method": {"name": "r²SCAN, from cells of slightly less and more volume with the shape and atoms relaxed, at 0 K", "program": "dft", "known_error": "In our tests of r²SCAN on three strongly magnetic metals, the net moment's fall with pressure was within 12% of the measured one in two of them, but three times too small in YFe₂, and in 29 crystals whose d ln m/d ln V was 1 or more, another meta-GGA found no magnetic order in half, and typically differed by a factor of two in the rest."}, "notes": ["The remaining notes are on the crystal's structure and ground state.", "r²SCAN puts the magnetic metals Cr, Fe and Co too low in energy beside many of their compounds, so one that has been made can seem unstable, most of all where that element is among its competing phases.", "r²SCAN can give a metal moments that are too large, or that the real one lacks, and can choose the wrong order."], "caution": "The crystal's structure or ground state is in some doubt; see the notes after the results.", "structure": {"cell": {"a": 3.097, "c": 13.084}, "sites": [["Fe", "1a", 0, 0, 0], ["Rh", "2h", 0.5, 0.5, 0.1086], ["Rh", "2h", 0.5, 0.5, 0.3694], ["In", "1b", 0, 0, 0.5], ["In", "2g", 0, 0, 0.2405]], "relaxed_in": "r²SCAN", "starting_structure": "a calculated one from the Alexandria database"}, "values": {"log_moment_slope_with_log_volume": 0.44, "hydrostatic_bulk_modulus_GPa": 179}, "ground_state": {"method": "r²SCAN", "program": "dft", "energy_above_hull_meV_per_atom": 7, "magnetic_order": "antiferromagnetic", "kind_of_order_is_decided_in_this_method": false}, "notes_on_the_results": {"notes": ["With 2% less and more volume (steps of 0.02 in ln V), and the shape and atoms relaxed, in the same magnetic order, the pressure changes by +3.76 and −3.41 GPa, which is a bulk modulus of 179 GPa. Each 1% of volume changes a by 0.32% and c by 0.36%.", "The integral of the spin density's size, which is 0.64 μB per atom, changes by −0.89% when squeezed and by +0.86% when stretched, so d ln m/d ln V is 0.44.", "The remaining notes are on the crystal's structure and ground state.", "The magnetic order is undecided, since the lowest states are too close to rank with confidence."]}, "run_times": {"this_property": ["r²SCAN relaxation in a fixed cell, 7 runs (16 atoms, 338 k-points, spin-polarised): from 21 s (3 steps) to 30 s (4 steps) on 16 vCPUs (AMD EPYC), summing to 2.8 min."]}}